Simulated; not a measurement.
{"formula": "AgCuIn2Te4", "space_group": "I-4", "property": "quasiparticle band gap", "method": {"name": "G₀W₀ from r²SCAN with the DFT code's correction for the incomplete basis, without phonons or spin–orbit coupling, but for the values that name the coupling", "program": "The DFT code, with the basis correction from", "known_error": "In our tests on 40 compounds of Cu, G₀W₀ from r²SCAN with the basis correction and the self-energy's diagonal alone missed 26 measured band gaps by 0.3 eV on average (by 14% in the median) and by 0.8 at worst, and was too wide in 6 and too narrow in 20. It lay from 0.19 eV below to 0.78 eV above the 14 measured optical gaps, which excitons can lower, and differed from them by 7% in the median. Spin–orbit coupling was included in those tests."}, "notes": ["For the gap with spin–orbit coupling, each band edge is moved as the coupling moves it in r²SCAN.", "The remaining notes are on the crystal's structure and ground state.", "The ground state's two gaps alone don't show whether spin–orbit coupling has inverted the bands."], "values": {"band_gap_eV": 0.96, "gap_type": "direct", "valence_top_at": "Γ", "conduction_bottom_at": "Γ", "least_direct_gap_eV": 0.96, "numerical_error_eV": 0.25, "quasiparticle_weight_at_valence_top": 0.71, "quasiparticle_weight_at_conduction_bottom": 0.75, "gap_between_the_same_states_in_r²SCAN_eV": 0.49, "gap_between_the_same_states_with_bare_exchange_eV": 6.6, "band_gap_with_spin_orbit_eV": 0.77, "least_direct_gap_with_spin_orbit_eV": 0.77}, "structure": {"cell": {"a": 6.316, "c": 12.662}, "sites": [["Ag", "2a", 0, 0, 0], ["Cu", "2c", 0, 0.5, 0.25], ["In", "2b", 0, 0, 0.5], ["In", "2d", 0, 0.5, 0.75], ["Te", "8g", 0.2304, 0.2637, 0.1308]], "relaxed_in": "r²SCAN+rVV10", "starting_structure": "a calculated one from the Materials Project"}, "ground_state": {"method": "r²SCAN+rVV10", "program": "dft", "energy_above_hull_meV_per_atom": 3, "band_gap_eV": 0.47, "band_gap_with_spin_orbit_eV": 0.27, "magnetic_order": "none"}, "notes_on_the_results": {"notes": ["G₀W₀ starts from r²SCAN without rVV10, whose gap on this structure is 0.49 eV.", "On 64 k-points, with the screening and the empty bands cut off at 100 eV, G₀W₀'s gap is an unconverged 0.70 eV between the final edge states. Extrapolating the mesh, from 32 and 64 points, changes that by +0.05 eV. The DFT code's own correction for the incomplete basis, taken from two further runs on that finer mesh, one without it and one with it and with the program's own choice of bands and screening cutoff, changes it by +0.21 eV. The numerical error is about ±0.25 eV, mostly from the basis. The basis's share of that error isn't measured for this crystal, but is taken as 40% of the correction, and at least 0.25 eV.", "The compact d levels of Ag and Cu converge very slowly with the basis in GW, so where they form a band edge, the gap rests on the DFT code's correction for that basis, and may be off by a few tenths of an eV.", "With the coupling, r²SCAN's least direct gap is 0.30 eV. Its bands are taken not to be inverted, since the states on the gap's two sides don't exchange their weights on the elements.", "As is usual, this G₀W₀ takes only the self-energy's diagonal, and linearises the quasiparticle equation. The weights Z are from the runs without the basis correction.", "The DFT code gives the quasiparticle levels and their correction for the basis, and our own scripts extrapolate them in k-points and interpolate them onto a denser mesh of k-points."]}, "run_times": {"this_property": ["G₀W₀@r²SCAN quasiparticle energies with their ground state, 2 runs (8 atoms, 637 bands, 100 eV screening cutoff): 25 s (32 k-points) and 51 s (4×4×4 k-mesh) on 16 vCPUs (AMD EPYC).", "r²SCAN+rVV10 single point with band energies (8 atoms, 5×5×5 k-mesh, bands at 9 k-points): 16 s on 4 vCPUs (AMD EPYC).", "G₀W₀@r²SCAN quasiparticle energies without the basis correction, with their ground state (8 atoms, 4×4×4 k-mesh, 637 bands, 100 eV screening cutoff): 2.5 min on 4 vCPUs (Intel Xeon).", "G₀W₀@r²SCAN quasiparticle energies with the basis correction, with their ground state (8 atoms, 4×4×4 k-mesh, 388 bands, 100 eV screening cutoff): 2.3 min on 4 vCPUs (Intel Xeon).", "r²SCAN single point, 2 runs (8 atoms): 9 s (36 k-points) and 17 s (144 k-points) on 4 vCPUs (AMD EPYC).", "r²SCAN single point with band energies, 3 runs (8 atoms): from 14 s (5×5×5 k-mesh, bands at 3 k-points) to 32 s (5×5×5 k-mesh, bands at 80 k-points) on 4 vCPUs (AMD EPYC), summing to 62 s.", "r²SCAN+SOC single point with band energies, 2 runs (8 atoms, 75 k-points): 15 s (bands at 7 k-points) and 24 s (with a search for the band edges over many further k-points) on 16 vCPUs (AMD EPYC).", "Together these used 57 vCPU-minutes."]}}